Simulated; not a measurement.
{"formula": "C4H7KO6", "space_group": "Cc", "property": "electronic permittivity and Born charges", "method": {"name": "HSE06 perturbation theory, with the ions held, on the structure from r²SCAN+rVV10", "program": "dft", "known_error": "In our tests of HSE06 on 19 crystals without moments, the electronic permittivity was typically 2% from the measured one, and at worst 35% too low, but no tested crystal was molecular or hydrogen-bonded."}, "notes": ["The indices and the reflectance, at normal incidence, hold well below the gap and above the vibrations, and the polarisability is by Clausius and Mossotti's relation. A single permittivity is a mean over directions, and the single index and the reflectance follow from the mean electronic permittivity. The principal indices are listed lowest first, and the birefringence is their spread.", "Tensors have x along a and y in the plane of a and b, and a Born tensor is that of the atom at its site's listed position, with a row for each direction of the field. An element's sites are numbered in the structure's order.", "The structure's stability wasn't tested in HSE06.", "The remaining notes are on the crystal's structure and ground state.", "The gap in r²SCAN+rVV10 is typically 20 to 30% too narrow, by our tests."], "structure": {"cell": {"a": 10.377, "b": 10.303, "c": 7.541, "beta": 121.08}, "sites": [["K", "4a", 0.0027, 0.0634, 0.0018], ["H", "4a", 0.0326, 0.3095, 0.6596], ["H", "4a", 0.157, 0.4378, 0.6864], ["H", "4a", 0.1744, 0.3237, 0.2513], ["H", "4a", 0.2821, 0.0542, 0.7719], ["H", "4a", 0.3632, 0.2801, 0.7964], ["H", "4a", 0.3126, 0.104, 0.0829], ["H", "4a", 0.4237, 0.121, 0.325], ["C", "4a", 0.1488, 0.3436, 0.7464], ["C", "4a", 0.1865, 0.2313, 0.4896], ["C", "4a", 0.2026, 0.3565, 0.9753], ["C", "4a", 0.247, 0.2445, 0.7201], ["O", "4a", 0.1038, 0.142, 0.3868], ["O", "4a", 0.1055, 0.3313, 0.0279], ["O", "4a", 0.2263, 0.3273, 0.4145], ["O", "4a", 0.2367, 0.127, 0.8086], ["O", "4a", 0.3285, 0.082, 0.2189], ["O", "4a", 0.3352, 0.388, 0.0974]], "relaxed_in": "r²SCAN+rVV10", "starting_structure": "a measured one from the Crystallography Open Database"}, "values": {"electronic_permittivity": 2.29, "refractive_index": 1.51, "principal_refractive_indices": [1.482, 1.496, 1.56], "birefringence": 0.078, "reflectance_below_the_gap": 0.042, "electronic_polarisability_Å3_per_formula_unit": 12.4, "electronic_permittivity_tensor": [[2.26, 0, -0.07], [0, 2.2, 0], [-0.07, 0, 2.41]], "born_charges_e": [{"site": "K", "mean": 1.25, "tensor": [[1.25, 0.04, 0.1], [-0.05, 1.27, 0.02], [0.05, -0.01, 1.23]]}, {"site": "H1", "mean": 0.02, "tensor": [[-0.01, -0.02, -0.04], [-0.01, 0.07, -0.03], [-0.04, -0.04, 0.01]]}, {"site": "H2", "mean": 0.08, "tensor": [[0.07, 0, -0.01], [-0.02, 0.08, 0], [-0.02, -0.01, 0.07]]}, {"site": "H3", "mean": 0.98, "tensor": [[0.42, 0.01, -0.88], [0.03, 0.36, -0.45], [-0.34, -0.14, 2.15]]}, {"site": "H4", "mean": 0.7, "tensor": [[0.55, -0.49, -0.07], [-0.53, 1.19, 0.23], [-0.04, 0.19, 0.37]]}, {"site": "H5", "mean": 0.02, "tensor": [[0.04, -0.02, -0.03], [-0.06, -0.03, 0.02], [0.03, 0.06, 0.05]]}, {"site": "H6", "mean": 0.56, "tensor": [[0.34, -0.04, -0.12], [0.01, 0.34, -0.22], [-0.12, -0.13, 0.99]]}, {"site": "H7", "mean": 0.59, "tensor": [[0.7, 0.12, 0.47], [0.11, 0.36, 0.19], [0.37, 0.18, 0.72]]}, {"site": "C1", "mean": -0.15, "tensor": [[0, 0.02, 0.2], [0.08, 0.01, -0.1], [0.2, 0.08, -0.47]]}, {"site": "C2", "mean": 1.59, "tensor": [[1.1, 1.18, -0.39], [0.96, 1.87, 0.27], [-0.36, 0.03, 1.79]]}, {"site": "C3", "mean": 1.65, "tensor": [[2.61, 0.58, -0.1], [0.53, 0.49, 0.42], [-0.07, 0.18, 1.84]]}, {"site": "C4", "mean": 0.45, "tensor": [[0.3, 0.08, 0.07], [0.09, 0.94, -0.31], [0.02, -0.47, 0.12]]}, {"site": "O1", "mean": -1.21, "tensor": [[-0.9, -0.5, -0.18], [-0.45, -1.43, -0.58], [-0.07, -0.29, -1.29]]}, {"site": "O2", "mean": -1.58, "tensor": [[-2.14, -0.28, 0.68], [-0.18, -0.72, 0.22], [0.22, 0.15, -1.88]]}, {"site": "O3", "mean": -1.39, "tensor": [[-1.01, -0.67, 0.92], [-0.62, -1.23, 0.67], [0.48, 0.36, -1.92]]}, {"site": "O4", "mean": -1.14, "tensor": [[-0.72, 0.14, 0.11], [0.18, -1.6, 0.17], [0.09, 0.22, -1.08]]}, {"site": "O5", "mean": -1.14, "tensor": [[-1.03, -0.26, -0.15], [-0.24, -1.15, 0.11], [-0.09, 0.05, -1.23]]}, {"site": "O6", "mean": -1.29, "tensor": [[-1.58, -0.3, -0.6], [-0.29, -0.82, -0.35], [-0.32, -0.22, -1.47]]}]}, "ground_state": {"method": "r²SCAN+rVV10", "program": "dft", "energy_above_hull_meV_per_atom": 103, "magnetic_order": "none"}, "run_times": {"this_property": ["HSE06 single point (36 atoms, 2×2×2 k-mesh): 11 s on 16 vCPUs (Intel Xeon).", "HSE06 DFPT permittivity and Born charges with their ground state (36 atoms, 2×2×2 k-mesh, further k-points of its own for the field's response): 95 s on 16 vCPUs (Intel Xeon).", "Together these used 28 vCPU-minutes."]}}